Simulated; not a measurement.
{"formula": "GeSiO4", "space_group": "I-4", "property": "Raman spectrum", "method": {"name": "harmonic modes at Γ, from force constants, Born charges and Raman tensors by perturbation theory in r²SCAN, with Placzek's formula for a powder's areas at 532 nm and 300 K, off resonance", "program": "The DFT code, with our own scripts for the modes, their symmetries and their areas", "known_error": "In our tests on 40 insulators, half of 110 measured Raman lines were met within 1.4%, and nine in ten within 7%; the line of largest area was the one that is measured strongest in 8 of 10 crystals (whose spectra we took from memory), and no efficiency was set against a measured one."}, "notes": ["Strongest means of largest area. Widths aren't calculated, and a narrow line may stand taller.", "Only a few kinds of bond are examined in naming a mode's motion, so it may also stretch others.", "Stability away from Γ wasn't calculated.", "The remaining notes are on the crystal's structure and ground state.", "The gap in r²SCAN is typically 20 to 30% too narrow, by our tests."], "structure": {"cell": {"a": 4.965, "c": 7.439}, "sites": [["Ge", "2a", 0, 0, 0], ["Si", "2c", 0, 0.5, 0.25], ["O", "8g", 0.1288, 0.2606, 0.1294]], "relaxed_in": "r²SCAN", "starting_structure": "a calculated one from the Alexandria database"}, "values": {"lines_allowed_by_symmetry": 11, "strongest_line_cm-1": 395, "strongest_line_percent_of_area": 75, "strongest_line_efficiency_1e-9_per_cm_per_sr": 140, "total_efficiency_1e-9_per_cm_per_sr": 180, "lines": [{"frequency_cm-1": 153, "symmetry": "E", "area_percent_of_strongest": 18, "kinetic_energy_and_motion": "O 96%"}, {"frequency_cm-1": 321, "symmetry": "B", "area_percent_of_strongest": 1, "kinetic_energy_and_motion": "O 65%, Ge 34%"}, {"frequency_cm-1": 327, "symmetry": "A", "area_percent_of_strongest": 1, "kinetic_energy_and_motion": "O 100%"}, {"frequency_cm-1": 368, "symmetry": "E", "area_percent_of_strongest": "<1", "kinetic_energy_and_motion": "O 48%, Ge 33%, Si 19%"}, {"frequency_cm-1": 395, "symmetry": "A", "area_percent_of_strongest": 100, "kinetic_energy_and_motion": "O 100%"}, {"frequency_cm-1": 427, "symmetry": "B", "area_percent_of_strongest": "<1", "kinetic_energy_and_motion": "O 78%, Si 22%"}, {"frequency_cm-1": 633, "symmetry": "B", "area_percent_of_strongest": 2, "kinetic_energy_and_motion": "O 42%, Si 38%, Ge 20%"}, {"frequency_cm-1": 663, "symmetry": "E", "area_percent_of_strongest": 6, "kinetic_energy_and_motion": "O 43%, Si 39%, Ge 18%"}, {"frequency_cm-1": 976, "symmetry": "B", "area_percent_of_strongest": "<1", "kinetic_energy_and_motion": "O 76%, Si 23%; stretches Si–O"}, {"frequency_cm-1": 996, "symmetry": "E", "area_percent_of_strongest": "<1", "kinetic_energy_and_motion": "O 75%, Si 24%; stretches Si–O"}, {"frequency_cm-1": 1031, "symmetry": "A", "area_percent_of_strongest": 3, "kinetic_energy_and_motion": "O 100%; stretches Si–O"}], "optical_modes_by_where_symmetry_allows_them": {"Raman": "3A", "Raman and infrared": "4B + 4E"}, "mean_electronic_permittivity": 2.37}, "ground_state": {"method": "r²SCAN", "program": "dft", "energy_above_hull_meV_per_atom": 50, "magnetic_order": "none"}, "notes_on_the_results": {"notes": ["In the vibration at 395 cm⁻¹, with the largest move of an atom taken as 0.1 Å, the first-order changes of length include +0.03 Å for Si–O (1.62 Å long) and +0.04 Å for Ge–O (1.74 Å long).", "Polar modes are given at their transverse frequencies, with only the Raman area that is scattered within about 15 cm⁻¹ of those. Their longitudinal and oblique waves scatter at other frequencies, up to 1116 cm⁻¹, and are left out of the lines, the total and the shares."]}, "run_times": {"this_property": ["r²SCAN DFPT Γ-point phonons, permittivity and Born charges with their ground state (6 atoms, 5×5×5 k-mesh, further k-points of its own for the field's response): 17 s on 4 vCPUs (Intel Xeon 6975P-C).", "r²SCAN DFPT Raman tensors and χ⁽²⁾ with their ground state (6 atoms, 4×4×4 k-mesh, further k-points of its own for the field's response): 12 s on 16 vCPUs (AMD EPYC).", "Together these used 4.3 vCPU-minutes."]}}